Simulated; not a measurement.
{"material": "amorphous Al₆₅Ca₁₉B₁₆ oxynitride with 5% N", "nominal_atomic_percent": {"Al": 27.42, "B": 6.75, "Ca": 8.01, "N": 2.89, "O": 54.93}, "how_its_cells_were_made": "The learned potential PET-MAD-S 1.6 cooled 6 melts of about 102 atoms (starting temperature 3300 to 3900 K) at 91 to 110 K/ps, with its pressure corrected to DFT's, to 45% of their starting temperature, and then to 300 K in a few ps. VASP, in r²SCAN+rVV10 without spin, then relaxed each glass's atoms and volume at 0 K. Springs kept the hot anions from pairing. So fast a quench leaves more disorder than a real glass has, and the composition may really crystallise or unmix.", "cell": "Number 3 of 6. One cell's values scatter about the glass's.", "atoms_in_the_cell": {"Al": 28, "B": 7, "Ca": 8, "N": 3, "O": 56}, "structure": {"method": "A learned potential's quench, last relaxed in r²SCAN+rVV10 by our DFT code.", "cubic_cell_side_angstrom": 10.723, "positions_angstrom": {"Al": [[2.89, 7.11, 2.16], [8.11, 5.05, 6.89], [2.56, 0.39, 0.64], [5.6, 4.39, 8.59], [3.9, 8.31, 10.46], [9.02, 8.1, 6.53], [3.97, 9.03, 6.82], [1.95, 9.85, 4.07], [1.25, 7.41, 7.11], [5.04, 1.25, 7.39], [2.42, 10.3, 8.51], [1.75, 6.2, 9.95], [5.22, 4.06, 6.07], [3.06, 7.54, 4.84], [8.1, 2.1, 0.89], [1.91, 3.95, 3.03], [6.59, 7.32, 7.65], [3.69, 6.14, 7.89], [7.49, 7.49, 4.47], [8.54, 9.86, 0.71], [9.26, 7.26, 9.76], [0.49, 6.62, 3.75], [6.78, 9.8, 6.09], [3.7, 1.45, 3.17], [6.58, 9.5, 9.08], [7.91, 4.8, 10.21], [10.03, 3.93, 4.64], [0.55, 8.67, 1.18]], "B": [[5.8, 1.61, 5.02], [10.17, 8.74, 3.79], [1.74, 3.25, 0.45], [0.54, 1.75, 8.39], [5.33, 6.03, 3.9], [7.67, 2.6, 3.6], [6.0, 1.61, 9.5]], "Ca": [[10.67, 4.3, 8.33], [5.14, 3.11, 1.16], [2.35, 2.26, 5.94], [10.16, 5.24, 1.33], [0.01, 1.21, 2.79], [6.48, 7.23, 0.94], [9.53, 10.49, 8.5], [5.57, 9.73, 2.67]], "N": [[7.69, 6.77, 6.23], [10.49, 7.96, 2.67], [5.75, 8.95, 7.38]], "O": [[6.59, 1.83, 10.67], [7.12, 2.59, 2.34], [1.38, 2.62, 7.79], [9.9, 8.78, 10.72], [1.34, 7.05, 5.31], [9.55, 4.31, 6.25], [4.08, 4.45, 7.4], [6.48, 6.56, 3.32], [2.3, 2.07, 0.07], [7.85, 7.93, 8.8], [3.97, 0.62, 1.66], [0.95, 0.41, 8.6], [9.23, 8.14, 4.69], [2.34, 8.33, 3.27], [7.44, 9.05, 1.75], [3.39, 6.86, 9.56], [0.15, 9.87, 4.22], [9.05, 2.71, 3.75], [6.58, 8.98, 4.57], [5.51, 6.17, 8.33], [1.22, 10.32, 1.46], [1.92, 4.46, 10.54], [5.88, 0.45, 8.79], [3.27, 9.33, 5.21], [4.09, 6.64, 3.68], [2.31, 8.77, 7.68], [8.4, 9.74, 6.71], [8.37, 6.29, 0.3], [10.37, 7.89, 7.57], [1.79, 5.98, 8.0], [6.2, 0.72, 6.12], [3.02, 9.9, 10.12], [2.25, 0.86, 3.96], [6.64, 4.07, 7.1], [6.16, 4.54, 10.3], [5.25, 2.56, 8.77], [9.07, 0.72, 1.34], [1.0, 3.38, 4.44], [3.49, 3.19, 2.88], [3.58, 0.25, 7.37], [4.28, 7.81, 1.4], [0.97, 3.27, 1.65], [10.7, 6.21, 9.91], [5.19, 0.97, 3.93], [4.69, 2.38, 5.87], [1.79, 7.44, 0.69], [8.83, 3.59, 0.35], [5.55, 8.69, 10.17], [1.82, 5.72, 2.79], [9.99, 2.05, 8.72], [8.5, 5.17, 8.6], [3.79, 7.18, 6.43], [10.01, 5.36, 3.66], [7.9, 10.31, 9.89], [5.37, 4.93, 4.64], [6.88, 2.51, 4.72]]}}, "density": {"method": "The volume that VASP's r²SCAN+rVV10 gave after the learned potential's quench.", "known_error": "It was 4% from the measured density (root mean square) in 45 oxide glasses and dense films.", "g_per_cm3": 2.81}, "thermal_conductivity": {"method": "Calculated by the harmonic theory of Allen and Feldman, in r²SCAN+rVV10 without spin, by our plane-wave PAW DFT code. That relaxed the cell's atoms again at its volume, to 0.003 eV/Å, and found its force constants by perturbation theory, at 500 eV and Γ. They were interpolated to 4×4×4 wavevectors, with the long-ranged forces of the Born charges. A mode's diffusivity sums its couplings to the others by the heat flux, and we gave that sum's delta function a Gaussian's standard deviation of 1.4 meV, which is four spacings of the lower half of the modes. The modes have Bose–Einstein statistics, and the structure is frozen at every temperature. Anharmonicity, the long free paths of sound waves, any electrons' heat and a film's interfaces are left out.", "known_error": "It usually reads low, and it failed its check on films. For about 55 bulk oxide glasses at room temperature, it gave a median 0.8 of the measured value, and 0.65 to 1.1 for eight in ten. About a quarter of those were measured as diffusivities, which we multiplied by our own heat capacities. For 19 oxide and nitride films the median was 0.8 too, but that range was 0.5 to 1.6, and it predicted the changes between one laboratory's films no better than assuming none. In–Zn and In–Ga–Zn oxides read 0.45 to 0.75, and no oxide of Hf or Zr could be checked. Other temperatures are nearly unchecked, and the cold values can be much lower still, as Si₃N₄'s was at 100 K.", "at_300_k_w_per_m_k": 1.05, "along_x_y_and_z_at_300_k_w_per_m_k": [1.03, 1.06, 1.06], "by_temperature_w_per_m_k": {"100 K": 0.48, "150 K": 0.699, "200 K": 0.856, "250 K": 0.969, "300 K": 1.05, "400 K": 1.16, "500 K": 1.22, "600 K": 1.26}}, "dielectric_response": {"method": "Perturbation theory in r²SCAN+rVV10 by our DFT code, on a shifted 2×2×2 mesh, with the ions' part from the harmonic modes at Γ. One soft mode can dominate that part in a cell.", "known_error": "These weren't themselves checked against measurements. In 356 oxide cells both constants were a median 2% above those of a method in VASP, whose static constant erred by about 25% against measured oxides. That one was 1.6 to 1.8 times too high for five of nine films with much La or Zr, and only 0.4 to 0.6 of the four highest measured constants, those of Nb₂O₅, SrTa₂O₆, LaLuO₃ and a bismuth borate.", "electronic_dielectric_constant": 2.75, "static_dielectric_constant": 8.56, "mean_born_charges_e": {"Al": 2.63, "B": 2.14, "Ca": 2.37, "N": -2.07, "O": -1.81}}, "run_times": ["r²SCAN+rVV10 relaxation, perturbation theory with a field and Allen–Feldman sums in our DFT code (102 atoms): 424 s on 16 vCPUs (AMD EPYC)."]}